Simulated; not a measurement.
{"formula": "Sr7TiN6", "space_group": "Pbcn", "property": "orbital make-up of the electronic states", "method": {"name": "r²SCAN, with Löwdin's projections of the states", "program": "our DFT code", "known_error": "In our tests on 61 crystals, our DFT code and VASP agreed within 0.05 eV on a centre and 1 point on a share nine times in ten, but another choice of orbitals often changes a share by 10 to 60% of itself, and typically moves a centre by 0.1 eV, or by 0.3 for an early metal's d and 0.7 for a metal's p."}, "notes": ["Our DFT code projects the states on free atoms' orbitals, made orthogonal by Löwdin's method, and our own script averages over energy, so counts and shares are approximate.", "A shell's centre is the mean energy of the middle 80% of its filled states, over all its element's atoms, and its marks are the means around their 10% and 90% points. Its count includes its share of the bonds, so a formally empty shell has one too.", "What a shell has below the lowest energy that is counted, as in the 2s bands of N, O and F, is left out, so its count can be short.", "Energies are from the valence-band top, and states are counted down to −12 eV. A shell may have gaps between its marks, so its centre is a mean and needn't be a level. Weight in a distant band can pull a mark far out, and the centre too.", "The shares of the highest filled and the lowest empty state are means over any states that are degenerate with them. Those within 0.3 eV can differ, since a flatter band nearby can outweigh that state.", "The empty d shell of Sr is projected on for the shares, and not for the counts.", "The d shell of Sr is wide enough to take in part of the neighbours' states, so its weight in the filled states can be too high.", "The remaining notes are on the crystal's structure and ground state.", "The gap in r²SCAN is typically 20 to 30% too narrow, by our tests."], "caution": "Some of these results are doubtful; see the notes after them.", "values": {"filled_shells": {"Ti 3d": {"electrons_per_atom": 2.6, "centre_eV": -1.74, "lower_mark_eV": -7.4, "upper_mark_eV": -0.9}, "N 2p": {"electrons_per_atom": 4.7, "centre_eV": -0.89, "lower_mark_eV": -1.9, "upper_mark_eV": -0.2}}, "shares_within_0.3_eV_of_the_valence_band_top_percent": {"N 2p": 79, "Sr 4d": 16, "Ti 3d": 1, "the rest": 5}, "shares_within_0.3_eV_of_the_conduction_band_bottom_percent": {"Sr 4d": 30, "N 2p": 7, "Ti 3d": 6, "the rest": 57}, "shares_of_the_highest_filled_state_percent": {"N 2p": 85, "Sr 4d": 10, "Ti 3d": 1, "the rest": 4}, "shares_of_the_lowest_empty_state_percent": {"Sr 4d": 18, "N 2p": 7, "Ti 3d": 2, "the rest": 73}}, "structure": {"cell": {"a": 11.635, "b": 6.632, "c": 13.859}, "sites": [["Sr", "4c", 0, 0.0566, 0.25], ["Sr", "8d", 0.0369, 0.2345, 0.5219], ["Sr", "8d", 0.2063, 0.3909, 0.1201], ["Sr", "8d", 0.233, 0.3398, 0.8731], ["Ti", "4c", 0, 0.5627, 0.25], ["N", "8d", 0.0551, 0.3913, 0.3531], ["N", "8d", 0.1255, 0.2621, 0.7072], ["N", "8d", 0.1649, 0.0912, 0.9974]], "relaxed_in": "r²SCAN", "starting_structure": "a calculated one from the Materials Project"}, "ground_state": {"method": "r²SCAN", "program": "our DFT code", "energy_above_hull_meV_per_atom": 0, "magnetic_order": "none"}, "notes_on_the_results": {"notes": ["The rest of the states lies in shells that aren't named, such as most elements' outer s, or in no orbital, as between the atoms. At the conduction-band bottom it is so large that the named shells are a poor description. Most metals' empty p shells aren't projected on, so their neighbours' counts and shares take in part of that weight."]}, "run_times": {"this_property": ["Our DFT code, r²SCAN single point with density of states, 2 runs (56 atoms, 36 k-points, 180-point k-mesh for the density of states): 4.0 min each on 16 vCPUs (AMD EPYC).", "Of these, the runs added for the analysis of the shells (methods run: r²SCAN) used 64 vCPU-minutes.", "Of these, the runs added for the analysis of the band edges (methods run: r²SCAN) used 64 vCPU-minutes.", "A calculation may also rest on runs that weren't added for it."]}}